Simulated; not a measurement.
{"formula": "Rb2SbBr5", "space_group": "I4mm", "property": "electric field gradients and quadrupole couplings", "method": {"name": "r²SCAN+rVV10", "program": "dft", "known_error": "In our tests on 74 crystals, 83 quadrupole couplings of various elements lay typically 10% from the measured ones, and within 25% four times in five, though small ones can be far off."}, "notes": ["The gradients are for atoms at rest. Vzz is the tensor's principal value of largest size. A coupling is the size of eQVzz/h, for the isotope's tabulated quadrupole moment Q (Stone, IAEA, INDC(NDS)-0833, 2021). A site's number counts its element's sites in the structure's order.", "Spin–orbit coupling is left out, which can move the gradients at and beside Sb. In our tests it moved some heavy elements' by next to nothing, and Bi's in Bi₂Se₃ by over half.", "The remaining notes are on the crystal's structure and ground state.", "The gap of a halide in r²SCAN+rVV10 is typically 25 to 35% too narrow, by our tests."], "structure": {"cell": {"a": 7.918, "c": 9.266}, "sites": [["Rb", "4b", 0, 0.5, 0], ["Sb", "2a", 0, 0, 0.2363], ["Br", "2a", 0, 0, 0.5075], ["Br", "8c", 0.2484, 0.2484, 0.2516]], "relaxed_in": "r²SCAN+rVV10", "starting_structure": "a calculated one from the Alexandria database"}, "values": {"sites": {"Rb": {"Vzz_1e21_V_per_m2": 1.19, "asymmetry": 0.2, "isotope": "87Rb", "quadrupole_coupling_size_MHz": 3.85, "highest_NQR_line_MHz": 1.94}, "Sb": {"Vzz_1e21_V_per_m2": -16.9, "asymmetry": 0.0, "isotope": "121Sb", "quadrupole_coupling_size_MHz": 222, "highest_NQR_line_MHz": 66.5}, "Br1": {"Vzz_1e21_V_per_m2": 51.0, "asymmetry": 0.0, "Vzz_axis": "along c (towards a neighbouring Sb)", "isotope": "79Br", "quadrupole_coupling_size_MHz": 380, "highest_NQR_line_MHz": 190}, "Br2": {"Vzz_1e21_V_per_m2": 22.3, "asymmetry": 0.1, "Vzz_axis": "towards a neighbouring Sb", "isotope": "79Br", "quadrupole_coupling_size_MHz": 167, "highest_NQR_line_MHz": 83.5}}}, "ground_state": {"method": "r²SCAN+rVV10", "program": "dft", "energy_above_hull_meV_per_atom": 27, "magnetic_order": "none"}, "notes_on_the_results": {"notes": ["By Löwdin's projections, Br1's p orbital along the axis of Vzz holds 1.43 electrons, and the two across it 1.94 each on average; Br2's p orbital along the axis of Vzz holds 1.67 electrons, and the two across it 1.93 each on average. These counts move charge from anions to cations, so they compare only between sites with like neighbours, and to about 0.03 electron. In our tests such counts followed large changes of a gradient, but not always those of about 10%."]}, "run_times": {"this_property": ["r²SCAN+rVV10 single point with electric field gradients (8 atoms, 5×5×5 k-mesh): 17 s on 4 vCPUs (Intel Xeon).", "r²SCAN+rVV10 single point (8 atoms, 5×5×5 k-mesh): 22 s on 4 vCPUs (Intel Xeon).", "Together these used 2.6 vCPU-minutes."]}}